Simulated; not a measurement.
{"material": "amorphous SiO₂/largely crystalline HfO₂ with an oxide layer of 50% La and 50% U", "family": "dipole layers between amorphous silica and largely crystalline hafnia", "design": {"dopant": "U", "codopant": "La", "share": 50}, "added_cations_1e14_per_cm2": {"La": 3.63, "U": 3.63}, "method": "Learned potentials made this structure. NEP89 quenched the two films, and PET-MAD relaxed them, and then, with every mass set to 25 u, melted the middle of the stack at 5000 K, held it at 3200 K for 4.5 ps, cooled it to 1400 K in 9 ps and then to 100 K, and relaxed it. r²SCAN at 500 eV (PAW, Γ point, dipole correction) then relaxed it for up to 12 steps, towards 0.12 eV/Å. Atoms tagged 0 stayed where the potentials put them, and those tagged 2 moved as one body. The undoped stacks' and crystalline oxides' values were calculated beforehand in the DFT code, with the same PAW files. A threshold shift is the vacuum step of a blank, which is the same stack with a layer of HfO₂, less this stack's.", "check_against_measurements": "This method missed its check: for six elements, differences between mean shifts were 0.32 V off, where 0.25 was allowed and predicting no change gives 0.44. That supports a large change's direction, and not its size. The other quantities are unchecked. No measured shift was compared for U.", "limits": "There is no silicon channel, gate metal or fixed charge, and the layer was put at the interface by hand. The potentials have no explicit long-range electrostatics. PET-MAD's energies favour large dipoles more than r²SCAN's do, so it probably exaggerates differences between layers. The slab's free faces can set its gap. The melt's height is fixed by an assumed volume for each oxide, which the added thickness mostly repeats.", "note": "This is one small glass. Its step scatters from glass to glass by 0.6 to 1.2 V, depending on the layer, so only the mean of many is a prediction. A state's shares are as the DFT code divides it among the atoms, and another division would give other shares.", "zero_of_the_shifts": "The blank only adds HfO₂ to HfO₂, which should shift nothing, yet its vacuum step lies 0.26 ± 0.05 V from that of the stack with no layer, for an unknown cause. So the zero of these shifts is unsure by about that much, and those from the blank were mostly more negative than the measured ones.", "threshold_shift_of_all_cells_V": {"mean": -0.339, "standard_error": 0.064, "cells": 125, "mean_from_the_stack_with_no_layer": -0.081}, "r2SCAN": {"vacuum_step_hafnia_less_silica_eV": -1.406, "slab_gap_eV": 1.747, "highest_filled_state_shares": {"O": 0.92, "Si": 0.01, "Hf": 0.02, "La": 0.01, "U": 0.04}, "lowest_empty_state_shares": {"O": 0.12, "Si": 0.0, "Hf": 0.01, "La": 0.0, "U": 0.87}, "threshold_shift_V": 0.438, "largest_force_left_eV_per_angstrom": 0.515, "dopants": {"La": {"effective_coordination_number": 5.06, "oxygen_bond_angstrom": 2.421, "share_of_its_oxygens_on_Si": 0.41, "share_of_its_oxygens_on_Hf": 0.24}, "U": {"effective_coordination_number": 5.03, "oxygen_bond_angstrom": 2.052, "share_of_its_oxygens_on_Si": 0.05, "share_of_its_oxygens_on_Hf": 0.55}}, "Si_O_Si_bridges": 44, "oxygens_on_one_Si": 8, "O_O_bonds": 0}, "structure_from_the_learned_potentials": {"cell_angstrom": [10.5, 10.5, 30.0], "elements": "O O O Si O O Si O O Si Si Si O O Si Si O Si O Si O Si Si Si O O Si O Si O O O Si Si O O Si O O Si O O Si O O O O O O O O O O Si O Si Si O O Si O O O O O O O O Si O O O O Hf Hf O O O O O O O O Hf Hf O O Hf O O O Hf O O O O Hf Hf O O O O Hf O Hf O O O Hf O Hf Hf O O O O O Hf Hf Hf O O O Hf Hf O O Hf O Hf O O O Hf O Hf O O O O Hf O Hf O La U O O O La O O O O O O U O O O U O O O O La O La O U", "tags": "01101111001111000100001000001101110101111011110100001100111001111000101021211221222121121211111111222211122221221211122112212211122222112112221111111111111111111111111111", "positions_angstrom": [[9.99, 1.163, 5.349], [6.666, 1.217, 10.869], [2.853, 0.627, 15.245], [6.334, 0.602, 7.139], [10.192, 8.195, 9.287], [9.053, 7.356, 11.501], [8.227, 3.982, 11.818], [8.925, 1.426, 9.586], [8.33, 4.993, 7.841], [7.31, 4.896, 9.106], [10.475, 1.659, 9.226], [4.209, 8.561, 9.793], [8.387, 9.652, 10.617], [1.037, 5.227, 10.283], [10.016, 8.405, 7.73], [2.273, 7.023, 6.959], [2.165, 5.665, 6.061], [7.562, 6.75, 11.441], [5.89, 4.426, 8.425], [10.462, 2.546, 6.138], [2.137, 4.033, 8.13], [7.879, 7.685, 5.916], [3.66, 4.046, 11.85], [8.198, 4.75, 6.225], [9.816, 9.944, 7.229], [5.176, 10.099, 6.587], [4.969, 8.501, 6.809], [7.59, 0.715, 6.12], [6.035, 1.92, 12.189], [7.145, 6.307, 9.927], [8.616, 7.689, 7.353], [4.705, 2.782, 11.754], [0.737, 3.939, 11.257], [9.646, 8.636, 10.727], [2.608, 6.528, 8.484], [7.91, 3.896, 10.227], [9.007, 10.452, 5.904], [2.039, 3.754, 12.233], [3.556, 4.659, 10.319], [7.688, 0.444, 9.914], [2.461, 0.095, 11.907], [3.49, 7.952, 6.364], [5.079, 8.398, 11.991], [0.501, 9.147, 11.456], [0.606, 2.705, 10.258], [2.628, 0.173, 19.247], [8.546, 9.016, 5.152], [6.18, 5.884, 17.479], [6.987, 0.029, 8.504], [0.841, 7.789, 7.008], [8.214, 6.169, 5.382], [1.482, 3.083, 5.777], [4.135, 7.421, 11.003], [3.117, 1.896, 16.248], [6.249, 7.796, 6.071], [5.566, 3.624, 7.026], [2.366, 5.14, 9.321], [7.635, 5.412, 12.382], [0.874, 0.351, 9.511], [2.477, 4.132, 6.545], [10.492, 2.224, 7.721], [7.271, 2.977, 12.633], [5.191, 9.497, 10.751], [2.724, 9.192, 9.626], [4.18, 4.98, 13.04], [5.664, 2.043, 7.339], [4.088, 3.887, 6.398], [4.992, 8.235, 8.398], [1.71, 10.016, 10.639], [6.736, 4.058, 5.978], [4.087, 5.778, 15.706], [9.41, 3.754, 5.795], [3.627, 0.358, 22.834], [9.216, 0.395, 20.735], [2.215, 5.615, 23.319], [4.708, 1.813, 16.586], [8.206, 10.248, 19.049], [8.835, 2.116, 24.799], [8.837, 9.112, 24.8], [2.481, 5.726, 21.126], [1.1, 0.365, 23.034], [6.351, 3.866, 23.034], [0.778, 9.116, 24.846], [6.511, 5.625, 19.582], [10.131, 0.364, 24.426], [7.896, 4.051, 19.212], [2.59, 3.936, 19.334], [2.216, 9.115, 23.319], [6.474, 7.201, 15.344], [8.836, 5.616, 24.801], [2.651, 7.374, 19.009], [9.241, 3.864, 20.696], [7.756, 2.02, 20.984], [5.803, 1.017, 13.469], [7.794, 5.661, 21.225], [5.061, 2.162, 20.965], [3.82, 7.369, 20.753], [6.54, 2.264, 19.318], [8.879, 7.359, 22.842], [3.586, 9.112, 24.792], [8.879, 0.36, 22.843], [0.777, 2.116, 24.847], [9.195, 0.472, 17.358], [5.574, 0.423, 19.255], [1.348, 5.577, 19.231], [6.352, 0.367, 23.034], [3.626, 3.862, 22.836], [1.098, 3.865, 23.031], [4.879, 7.365, 24.421], [10.32, 5.561, 20.759], [7.467, 9.116, 23.327], [2.214, 2.116, 23.319], [7.75, 9.1, 21.241], [6.025, 2.115, 24.847], [2.541, 2.055, 21.129], [5.049, 5.63, 21.031], [10.041, 2.049, 16.39], [4.878, 0.364, 24.419], [10.131, 3.864, 24.425], [1.434, 2.186, 19.364], [2.397, 8.962, 21.115], [1.1, 7.364, 23.033], [6.352, 7.366, 23.036], [3.972, 3.889, 20.761], [4.879, 3.864, 24.42], [6.026, 5.614, 24.848], [8.197, 10.003, 15.993], [6.497, 9.101, 19.564], [0.166, 9.286, 17.386], [7.466, 2.116, 23.326], [3.584, 2.113, 24.79], [3.586, 5.616, 24.791], [0.779, 5.614, 24.846], [10.131, 7.364, 24.425], [10.29, 9.156, 20.823], [9.198, 7.347, 20.731], [3.628, 7.36, 22.834], [2.117, 1.98, 17.507], [7.854, 7.357, 19.221], [8.876, 3.863, 22.843], [7.466, 5.616, 23.328], [6.025, 9.117, 24.847], [4.03, 0.428, 20.741], [9.135, 5.636, 17.274], [8.368, 7.778, 16.732], [4.937, 7.275, 16.922], [9.826, 4.01, 12.072], [0.06, 3.748, 18.879], [0.062, 0.615, 19.082], [2.366, 9.442, 13.908], [7.811, 3.95, 15.538], [4.492, 8.833, 13.403], [3.892, 8.68, 16.246], [2.789, 3.323, 15.419], [5.377, 3.906, 19.197], [4.985, 9.139, 21.007], [2.039, 5.178, 15.185], [1.668, 6.97, 14.622], [1.603, 5.519, 17.226], [5.27, 7.376, 19.276], [1.251, 9.107, 19.127], [7.83, 1.963, 17.731], [6.31, 8.827, 17.466], [6.516, 7.673, 12.214], [10.329, 2.174, 20.95], [6.036, 5.074, 14.452], [0.114, 7.364, 19.13], [5.735, 0.102, 15.513], [0.164, 4.508, 15.154], [9.284, 3.804, 16.834]]}, "structure_after_r2SCAN": {"cell_angstrom": [10.5, 10.5, 30.0], "elements": "O O O Si O O Si O O Si Si Si O O Si Si O Si O Si O Si Si Si O O Si O Si O O O Si Si O O Si O O Si O O Si O O O O O O O O O O Si O Si Si O O Si O O O O O O O O Si O O O O Hf Hf O O O O O O O O Hf Hf O O Hf O O O Hf O O O O Hf Hf O O O O Hf O Hf O O O Hf O Hf Hf O O O O O Hf Hf Hf O O O Hf Hf O O Hf O Hf O O O Hf O Hf O O O O Hf O Hf O La U O O O La O O O O O O U O O O U O O O O La O La O U", "tags": "01101111001111000100001000001101110101111011110100001100111001111000101021211221222121121211111111222211122221221211122112212211122222112112221111111111111111111111111111", "positions_angstrom": [[9.99, 1.163, 5.349], [6.652, 1.249, 10.77], [3.511, 0.685, 14.948], [6.334, 0.602, 7.139], [10.179, 8.184, 9.287], [9.078, 7.362, 11.534], [8.217, 4.017, 11.8], [8.96, 1.421, 9.594], [8.33, 4.993, 7.841], [7.31, 4.896, 9.106], [10.504, 1.647, 9.215], [4.201, 8.546, 9.781], [8.391, 9.655, 10.613], [1.04, 5.241, 10.251], [10.016, 8.405, 7.73], [2.273, 7.023, 6.959], [2.165, 5.665, 6.061], [7.572, 6.763, 11.429], [5.89, 4.426, 8.425], [10.462, 2.546, 6.138], [2.137, 4.033, 8.13], [7.879, 7.685, 5.916], [3.687, 4.077, 11.79], [8.198, 4.75, 6.225], [9.816, 9.944, 7.229], [5.176, 10.099, 6.587], [4.969, 8.501, 6.809], [7.59, 0.715, 6.12], [6.093, 1.903, 12.122], [7.181, 6.316, 9.91], [8.616, 7.689, 7.353], [4.744, 2.814, 11.854], [0.733, 3.944, 11.199], [9.651, 8.638, 10.729], [2.608, 6.528, 8.484], [7.877, 3.879, 10.22], [9.007, 10.452, 5.904], [2.054, 3.812, 12.173], [3.584, 4.622, 10.253], [7.717, 0.442, 9.886], [2.457, 0.141, 11.859], [3.49, 7.952, 6.364], [5.081, 8.355, 11.947], [0.505, 9.163, 11.439], [0.669, 2.684, 10.238], [2.977, 0.155, 18.556], [8.546, 9.016, 5.152], [6.422, 5.712, 16.83], [6.987, 0.029, 8.504], [0.841, 7.789, 7.008], [8.214, 6.169, 5.382], [1.482, 3.083, 5.777], [4.212, 7.351, 10.925], [3.404, 2.124, 15.667], [6.249, 7.796, 6.071], [5.566, 3.624, 7.026], [2.373, 5.14, 9.298], [7.624, 5.428, 12.361], [0.903, 0.337, 9.464], [2.477, 4.132, 6.545], [10.492, 2.224, 7.721], [7.3, 2.964, 12.614], [5.113, 9.518, 10.759], [2.699, 9.13, 9.628], [4.146, 5.102, 12.939], [5.664, 2.043, 7.339], [4.088, 3.887, 6.398], [4.992, 8.235, 8.398], [1.714, 10.009, 10.612], [6.736, 4.058, 5.978], [4.014, 5.662, 15.574], [9.41, 3.754, 5.795], [4.059, 0.231, 22.154], [9.65, 0.281, 20.087], [2.647, 5.488, 22.639], [4.994, 2.497, 15.918], [8.527, 10.269, 18.43], [9.268, 1.989, 24.119], [9.269, 8.985, 24.12], [2.9, 5.608, 20.491], [1.532, 0.238, 22.354], [6.783, 3.74, 22.354], [1.21, 8.989, 24.166], [6.916, 5.488, 18.851], [10.563, 0.238, 23.746], [8.313, 3.816, 18.435], [2.975, 3.837, 18.713], [2.648, 8.988, 22.64], [6.296, 7.045, 14.771], [9.268, 5.49, 24.122], [3.096, 7.128, 18.311], [9.614, 3.744, 20.032], [8.175, 1.924, 20.317], [5.989, 0.942, 13.373], [8.21, 5.474, 20.501], [5.481, 1.979, 20.278], [4.24, 7.212, 20.084], [6.933, 2.09, 18.667], [9.311, 7.232, 22.162], [4.018, 8.986, 24.112], [9.311, 0.234, 22.163], [1.209, 1.989, 24.167], [9.45, 0.404, 16.698], [5.86, 0.276, 18.446], [1.709, 5.461, 18.622], [6.784, 0.24, 22.354], [4.058, 3.735, 22.156], [1.53, 3.738, 22.351], [5.311, 7.238, 23.741], [10.713, 5.479, 20.095], [7.899, 8.989, 22.647], [2.646, 1.989, 22.639], [8.191, 8.981, 20.554], [6.457, 1.988, 24.168], [2.968, 1.939, 20.477], [5.468, 5.497, 20.32], [10.268, 2.083, 15.871], [5.31, 0.237, 23.74], [10.563, 3.738, 23.745], [1.79, 2.075, 18.767], [2.848, 8.871, 20.362], [1.533, 7.237, 22.353], [6.784, 7.24, 22.356], [4.39, 3.743, 20.089], [5.311, 3.738, 23.74], [6.458, 5.488, 24.168], [8.744, 9.691, 15.368], [6.916, 8.976, 18.891], [0.852, 9.301, 16.642], [7.898, 1.989, 22.646], [4.016, 1.986, 24.11], [4.018, 5.489, 24.111], [1.211, 5.487, 24.166], [10.563, 7.237, 23.745], [10.734, 9.061, 20.11], [9.605, 7.266, 20.022], [4.06, 7.234, 22.155], [2.398, 2.067, 16.891], [8.225, 7.271, 18.559], [9.308, 3.736, 22.163], [7.898, 5.489, 22.648], [6.458, 8.99, 24.167], [4.401, 0.273, 20.049], [9.527, 5.734, 16.827], [8.379, 7.42, 15.611], [5.079, 7.246, 16.408], [9.82, 4.006, 11.993], [0.417, 3.635, 18.356], [0.401, 0.525, 18.365], [2.392, 9.512, 13.872], [8.17, 4.294, 15.153], [4.42, 8.718, 13.338], [3.945, 8.758, 16.158], [2.869, 3.321, 14.684], [5.802, 3.735, 18.559], [5.42, 9.028, 20.329], [2.164, 5.234, 14.566], [1.725, 7.065, 14.227], [1.567, 5.15, 16.595], [5.689, 7.263, 18.63], [1.701, 9.012, 18.405], [7.767, 1.613, 16.787], [6.645, 8.698, 16.773], [6.587, 7.795, 12.119], [10.739, 2.043, 20.344], [5.843, 4.34, 14.623], [0.556, 7.306, 18.441], [5.925, 0.25, 15.477], [0.272, 4.57, 14.433], [9.754, 3.95, 16.285]]}, "run_times": ["melt and quench of 2 cells with the learned potential PET-MAD, 64 runs (170 atoms): 2,102 to 7,234 s each on 4 vCPUs (AMD EPYC, Intel Xeon).", "r²SCAN relaxation, 128 runs (170 atoms): 391 to 4,549 s each on 16 vCPUs (AMD EPYC, Intel Xeon).", "HSE06 single point, 4 runs (170 atoms): 601 to 2,364 s each on 16 vCPUs (AMD EPYC, Intel Xeon)."]}